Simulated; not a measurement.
{"formula": "Sr4Th3ZrN8", "space_group": "R-3m", "property": "orbital make-up of the electronic states", "method": {"name": "r²SCAN, with Löwdin's projections of the states", "program": "our DFT code", "known_error": "In our tests on 61 crystals, our DFT code and VASP agreed within 0.05 eV on a centre and 1 point on a share nine times in ten, but another choice of orbitals often changes a share by 10 to 60% of itself, and typically moves a centre by 0.1 eV, or by 0.3 for an early metal's d and 0.7 for a metal's p."}, "notes": ["Our DFT code projects the states on free atoms' orbitals, made orthogonal by Löwdin's method, and our own script averages over energy, so counts and shares are approximate.", "A shell's centre is the mean energy of the middle 80% of its filled states, over all its element's atoms, and its marks are the means around their 10% and 90% points. Its count includes its share of the bonds, so a formally empty shell has one too.", "What a shell has below the lowest energy that is counted, as in the 2s bands of N, O and F, is left out, so its count can be short.", "Energies are from the valence-band top, and states are counted down to −12 eV. A shell may have gaps between its marks, so its centre is a mean and needn't be a level. Weight in a distant band can pull a mark far out, and the centre too.", "The shares of the highest filled and the lowest empty state are means over any states that are degenerate with them. Those within 0.3 eV can differ, since a flatter band nearby can outweigh that state.", "In reality the 5f states of Th are much changed by spin–orbit coupling and by correlation, which are left out, so their figures are only a rough guide.", "The rest of the states lies in shells that aren't named, such as most elements' outer s, or in no orbital, as between the atoms. Most metals' empty p shells aren't projected on, so their neighbours' counts and shares take in part of that weight.", "The empty d shell of Sr is projected on for the shares, and not for the counts.", "The d shells of Sr and Th are wide enough to take in part of the neighbours' states, so their weight in the filled states can be too high.", "The f shell of Th is empty in the free atom, so its count is mixed in from other states, and its weight in the filled states depends much on the projection.", "These states are calculated without spin–orbit coupling, which would split Th 5f and Th 6d.", "The remaining notes are on the crystal's structure and ground state.", "With spin–orbit coupling a gap in r²SCAN is usually too narrow, so it needn't be nearer the real one than the gap without."], "structure": {"cell": {"a": 7.282, "c": 18.12}, "sites": [["Sr", "3a", 0, 0, 0], ["Sr", "9e", 0.5, 0, 0], ["Th", "9d", 0.5, 0, 0.5], ["Zr", "3b", 0, 0, 0.5], ["N", "6c", 0, 0, 0.2371], ["N", "18h", 0.1591, 0.8409, 0.5688]], "relaxed_in": "r²SCAN", "starting_structure": "a calculated one from the Alexandria database"}, "values": {"filled_shells": {"Th 6d": {"electrons_per_atom": 1.8, "centre_eV": -2.26, "lower_mark_eV": -4.5, "upper_mark_eV": -1.0}, "Th 5f": {"electrons_per_atom": 0.7, "centre_eV": -1.4, "lower_mark_eV": -5.4, "upper_mark_eV": -0.6}, "Zr 4d": {"electrons_per_atom": 2.1, "centre_eV": -2.17, "lower_mark_eV": -4.3, "upper_mark_eV": -0.9}, "N 2p": {"electrons_per_atom": 4.3, "centre_eV": -1.67, "lower_mark_eV": -2.9, "upper_mark_eV": -0.6}}, "shares_within_0.3_eV_of_the_valence_band_top_percent": {"N 2p": 80, "Th 5f": 4, "Sr 4d": 3, "Th 6d": 2, "Zr 4d": 1, "the rest": 9}, "shares_within_0.3_eV_of_the_conduction_band_bottom_percent": {"Sr 4d": 51, "Th 6d": 27, "Zr 4d": 11, "N 2p": 7, "Th 5f": 2, "the rest": 2}, "shares_of_the_highest_filled_state_percent": {"N 2p": 86, "Th 5f": 4, "the rest": 10}, "shares_of_the_lowest_empty_state_percent": {"Sr 4d": 55, "Th 6d": 30, "Zr 4d": 10, "N 2p": 3, "the rest": 2}}, "ground_state": {"method": "r²SCAN", "program": "our DFT code", "energy_above_hull_meV_per_atom": 38, "magnetic_order": "none"}, "notes_on_the_results": {"notes": ["The remaining notes are on the crystal's structure and ground state.", "At its size, the gap in r²SCAN is typically 20 to 40% too narrow, by our tests, and can be under half the real one."]}, "run_times": {"this_property": ["Our DFT code, r²SCAN single point with density of states, 2 runs (16 atoms, 5×5×5 k-mesh, 10×10×10 k-mesh for the density of states): 41 to 44 s each on 16 vCPUs (Intel Xeon).", "Of these, the runs added for the analysis of the shells (methods run: r²SCAN) used 12 vCPU-minutes.", "Of these, the runs added for the analysis of the band edges (methods run: r²SCAN) used 11 vCPU-minutes.", "A calculation may also rest on runs that weren't added for it."]}}